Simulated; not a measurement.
{"formula": "Rb2PtI4Cl2", "space_group": "C2/m", "property": "spin–orbit splittings at the band edges", "method": {"name": "r²SCAN with spin–orbit coupling", "program": "dft", "known_error": "In our tests on 11 semiconductors with no atom heavier than tellurium, r²SCAN's split-off energies were typically 5% under the measured ones (in Carrier and Wei, arXiv:cond-mat/0403409), while its gaps are usually too narrow, and its spin splittings have had only one test against measurement (Sakano et al., arXiv:1205.3005)."}, "notes": ["The bands, and so the gap, were made self-consistent with spin–orbit coupling, with no atom moved.", "The crystal has an inversion, which with time reversal keeps every level twofold, so no band's spins are split.", "Coordinates of k are in the reciprocal axes of the conventional cell."], "caution": "The crystal's structure or ground state is in some doubt; see the notes after the results.", "structure": {"cell": {"a": 12.962, "b": 7.754, "c": 7.928, "beta": 128.07}, "sites": [["Rb", "4i", 0.2481, 0, 0.7875], ["Pt", "2a", 0, 0, 0], ["I", "8j", 0.0266, 0.2435, 0.2656], ["Cl", "4i", 0.2278, 0, 0.1881]], "relaxed_in": "r²SCAN+rVV10", "starting_structure": "a calculated one from the Alexandria database"}, "values": {"r²SCAN_gap_without_the_coupling_eV": 0.71, "r²SCAN_gap_with_the_coupling_eV": 0.69, "valence_top_at": "Γ", "conduction_bottom_at": "zone-boundary point k = (0.5, 0.5, −0.5)", "valence_spin_splitting_meV": 0, "valence_spin_splitting_coefficient_α_eV_Å": 0, "conduction_spin_splitting_meV": 0, "conduction_spin_splitting_coefficient_α_eV_Å": 0}, "ground_state": {"method": "r²SCAN+rVV10", "program": "dft", "energy_above_hull_meV_per_atom": 17, "magnetic_order": "none"}, "notes_on_the_results": {"notes": ["Without the coupling, neither edge is a threefold level that lies clear of the other bands, so no split-off energy is given.", "The remaining notes are on the crystal's structure and ground state.", "In our tests on compounds of Rh, Ir, Pd, Pt or Au with oxygen or a halogen, so narrow a gap in r²SCAN+rVV10 was typically 45 to 65% narrower than HSE06's, which may itself be too wide."]}, "run_times": {"this_property": ["r²SCAN single point, 2 runs (9 atoms): 16 s (3×3×3 k-mesh) and 33 s (5×5×5 k-mesh) on 4 vCPUs (Intel Xeon).", "r²SCAN single point with band energies (9 atoms, 4×4×4 k-mesh, bands at 135 k-points): 17 s on 16 vCPUs (Intel Xeon).", "r²SCAN single point with band energies, 2 runs (9 atoms, 4×4×4 k-mesh): 37 s (bands at 43 k-points) and 37 s (bands at 30 k-points) on 4 vCPUs (Intel Xeon).", "r²SCAN+SOC single point with band energies (9 atoms, 60 k-points, with a search for the band edges over many further k-points): 32 s on 16 vCPUs (Intel Xeon).", "Together these used 21 vCPU-minutes."]}}